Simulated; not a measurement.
{"formula": "SrNiSi", "space_group": "P2_1/c", "property": "plasma frequency and Fermi velocity", "method": {"name": "r²SCAN", "program": "The DFT code and BoltzTraP2 26.3.1", "known_error": "In our tests on 28 metals, its plasma frequencies missed the measured ones by 13% in the median and were mostly too high, most of all in the magnets Fe and FeSn, at 1.7 and 2.6 times the measured."}, "notes": ["BoltzTraP2 interpolated the bands from 640 irreducible k-points. The sums over the Fermi surface are at 300 K, without spin–orbit coupling. The plasma frequency is Drude's, unscreened. All electrons are taken to have one mean free path λ, which isn't calculated. Correlations that make electrons heavier are left out."], "values": {"plasma_frequency_eV": 2.4, "rms_fermi_velocity_1e5_m_per_s": 3.61, "resistivity_times_mean_free_path_1e-16_ohm_m2": 32.6, "lowest_plasma_frequency_eV": 1.75, "highest_plasma_frequency_eV": 2.97, "resistivity_times_mean_free_path_along_best_axis_1e-16_ohm_m2": 22.7, "resistivity_times_mean_free_path_along_worst_axis_1e-16_ohm_m2": 51.3}, "structure": {"cell": {"a": 6.28, "b": 6.361, "c": 7.441, "beta": 120.48}, "sites": [["Sr", "4e", 0.1873, 0.1336, 0.3843], ["Ni", "4e", 0.3933, 0.6007, 0.3297], ["Si", "4e", 0.3231, 0.6543, 0.5941]], "relaxed_in": "r²SCAN", "starting_structure": "a calculated one from the Alexandria database"}, "ground_state": {"method": "r²SCAN", "program": "dft", "energy_above_hull_meV_per_atom": 0, "magnetic_order": "none"}, "notes_on_the_results": {"notes": ["The plasma frequency is 2.97 eV at 12° from c, 2.32 along b and 1.75 at 12° from the normal to the bc plane, with a root mean square of 2.40. On their own k-mesh, these sums have 0.36 states per eV and atom at the Fermi level.", "The resistivity times λ is 22.7 × 10⁻¹⁶ Ω m² at 12° from c, 35.1 along b and 51.3 at 12° from the normal to the bc plane, with a harmonic mean of 32.6."]}, "run_times": {"this_property": ["r²SCAN single point with band energies, 5 runs (12 atoms, 180 k-points): from 13 s (bands at 90 k-points) to 24 s (bands at 320 k-points) on 16 vCPUs (AMD EPYC), summing to 97 s.", "BoltzTraP2, band interpolation and Boltzmann transport, 3 runs (12 atoms, 4 bands): from 2 s (90 irreducible k-points) to 4 s (640 irreducible k-points) on 4 vCPUs (Intel Xeon), summing to 9 s.", "Together these used 26 vCPU-minutes."]}}